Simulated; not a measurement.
{"formula": "GdMg2MnH8", "space_group": "P-3m1", "property": "band gap", "method": {"name": "HSE06, without phonons or spin–orbit coupling", "program": "dft", "known_error": "In our tests on eight compounds of Cr, Fe, Co or Ni without moments, HSE06's gap was always wider than the measured one, by 0.5 to 2.3 eV, about as much as it lay above plain r²SCAN's."}, "notes": ["The least direct gap is taken within one spin.", "HSE06's band edges were sought on its k-mesh, at points where the ground state's bands lie at or near their edges, and where its own levels pointed to a narrower gap. So a place that symmetry doesn't fix is usually taken from those bands, and is only rough.", "HSE06 with spin–orbit coupling isn't set up here for magnets.", "Coordinates of k are in the reciprocal axes of the conventional cell.", "The remaining notes are on the crystal's structure and ground state.", "r²SCAN can choose the wrong magnetic order, or give one to a crystal that really has none."], "caution": "The crystal's structure or ground state is in some doubt; see the notes after the results.", "values": {"band_gap_eV": 1.84, "gap_type": "indirect", "valence_top_at": "near k = (0.25, 0.25, 0.5)", "conduction_bottom_at": "A", "least_direct_gap_eV": 2.28, "least_direct_gap_at": "A", "band_gap_with_spin_orbit_eV": null}, "structure": {"cell": {"a": 4.484, "c": 5.92}, "sites": [["Gd", "1a", 0, 0, 0], ["Mg", "2d", "1/3", "2/3", 0.381], ["Mn", "1b", 0, 0, 0.5], ["H", "2d", "1/3", "2/3", 0.0474], ["H", "6i", 0.1648, 0.8352, 0.6653]], "relaxed_in": "r²SCAN", "starting_structure": "a calculated one from the Alexandria database"}, "ground_state": {"method": "r²SCAN", "program": "dft", "energy_above_hull_meV_per_atom": 8, "band_gap_eV": 0.94, "magnetic_order": "ferromagnetic", "kind_of_order_is_decided_in_this_method": false}, "notes_on_the_results": {"notes": ["Both edges belong to the majority spin.", "The remaining notes are on the crystal's structure and ground state.", "The magnetic order is undecided, since the lowest states are too close to rank with confidence.", "The gap depends on the order: in r²SCAN and on the same k-points, another state, with opposed spins and no net moment, has a gap that is 0.27 eV wider."]}, "run_times": {"this_property": ["HSE06 single point with band energies (12 atoms, 100 k-points, bands at 5 k-points, spin-polarised): 26 s on 16 vCPUs (AMD EPYC)."]}}